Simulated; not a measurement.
{"formula": "AmTc2O8", "space_group": "P-3m1", "property": "plasma frequency and Fermi velocity", "method": {"name": "r²SCAN+rVV10", "program": "The DFT code and BoltzTraP2 26.3.1", "known_error": "In our tests on 28 metals, its plasma frequencies missed the measured ones by 13% in the median and were mostly too high, most of all in the magnets Fe and FeSn, at 1.7 and 2.6 times the measured."}, "notes": ["BoltzTraP2 interpolated the bands from 694 irreducible k-points. The sums over the Fermi surface are at 300 K, without spin–orbit coupling. The plasma frequency is Drude's, unscreened. All electrons are taken to have one mean free path λ, which isn't calculated. Correlations that make electrons heavier are left out.", "In reality an actinide's 5f bands are much changed by spin–orbit coupling and by correlation, which are left out, so these figures are only a rough guide wherever those bands reach the Fermi level.", "These are the figures of the magnetic order that is given, and can change much with that order.", "The remaining notes are on the crystal's structure and ground state.", "Nearly all the compounds of Am from which the hull is built are copies of like elements' compounds, so a missing competing phase is likelier than usual.", "A partly filled 5f shell has several states in r²SCAN, and a calculation can end in one that is up to 0.1 eV per atom above the lowest, with another gap and another ranking of the magnetic orders. In our tests against measurement, r²SCAN bound trivalent americium too weakly, by about 0.8 eV for each Am atom, and tetravalent by 0.4. So it can make americium divalent where it really isn't.", "The ground state's moments on americium are the spins alone, without the orbital moments that spin–orbit coupling brings. In trivalent americium, the usual kind, the orbital moment cancels the spin, so americium may really have no moment.", "r²SCAN puts the filled 5f levels of americium too high and the empty ones too low, which can close a gap, and then makes its magnetic order unreliable.", "Without a U, r²SCAN+rVV10 can turn an insulating oxide or halide with moments into a metal.", "r²SCAN+rVV10 can give a metal moments that are too large, or that the real one lacks, and can choose the wrong order."], "caution": "Some of these results are doubtful; see the notes after them.", "values": {"plasma_frequency_eV": 0.75, "rms_fermi_velocity_1e5_m_per_s": 1.36, "resistivity_times_mean_free_path_1e-16_ohm_m2": 146, "lowest_plasma_frequency_eV": 0.46, "highest_plasma_frequency_eV": 0.86, "resistivity_times_mean_free_path_along_best_axis_1e-16_ohm_m2": 109, "resistivity_times_mean_free_path_along_worst_axis_1e-16_ohm_m2": 457, "spin_polarisation_of_current_percent": 100}, "structure": {"cell": {"a": 6.319, "c": 4.891}, "sites": [["Am", "1a", 0, 0, 0], ["Tc", "2d", "1/3", "2/3", 0.3619], ["O", "2d", "1/3", "2/3", 0.7086], ["O", "6i", 0.1818, 0.8182, 0.2535]], "relaxed_in": "r²SCAN+rVV10", "starting_structure": "a guess, made by putting other elements into another crystal's structure, with its cell estimated from like compounds, by learned potentials and a fit to DFT's volumes"}, "ground_state": {"method": "r²SCAN+rVV10", "program": "dft", "energy_above_hull_meV_per_atom": 16, "magnetic_order": "ferromagnetic"}, "notes_on_the_results": {"notes": ["The plasma frequency is 0.86 eV in the ab plane and 0.46 along c, with a root mean square of 0.75.", "The resistivity times λ is 109 × 10⁻¹⁶ Ω m² in the ab plane and 457 along c, with a harmonic mean of 146.", "The mean plasma frequency is 0.75 eV for the majority spin and 0.00 eV for the minority spin, which add in squares. In these sums the two spins have 0.18 and 0.00 states per eV and atom. With one relaxation time, the current's spin polarisation is 100%, in favour of the majority spin.", "In this method it has few carriers, whose number rests on a slight overlap of the bands, so these figures are only rough.", "The remaining notes are on the crystal's structure and ground state.", "The crystal's relaxation began in space group P-3 with 11 atoms in the primitive cell, and ended within 0.03 Å of the higher symmetry of space group P-3m1.", "Spin–orbit coupling takes the ground state's density of states at the Fermi level from 0.18 to 0.23 per eV per atom."]}, "run_times": {"this_property": ["r²SCAN+rVV10 single point with band energies, 5 runs (11 atoms, 588 k-points, spin-polarised): from 43 s (bands at 102 k-points) to 82 s (bands at 320 k-points) on 16 vCPUs (Intel Xeon), summing to 5.5 min.", "BoltzTraP2, band interpolation and Boltzmann transport, 3 runs (11 atoms, 8 bands): from 3 s (102 irreducible k-points) to 5 s (694 irreducible k-points) on 4 vCPUs (AMD EPYC), summing to 11 s.", "Together these used 90 vCPU-minutes."]}}